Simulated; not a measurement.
{"formula": "Mg3Rh2Sn2", "space_group": "R-3m", "property": "Bader charges", "method": {"name": "r²SCAN, with Bader's analysis of the density", "program": "our DFT code", "known_error": "In our tests on over 100 crystals, our DFT code's and VASP's mean charges of an element differed by 0.01 e in the median, and by about 0.3 e at most, in perchlorates, where our DFT code's match a calculation with all the electrons."}, "notes": ["Sites are numbered by element in the order of the structure's list, and are given only where an element's atoms differ by 0.05 e or more.", "A Bader charge is not an oxidation state: in a salt it's usually smaller, and in an alloy it also counts how the atoms share the space.", "Our own script averages the atoms' charges, and gives any maximum of the density on a bond between two like atoms of a non-metal or metalloid to those atoms.", "Electrons between the atoms, as in an electride, count as an atom's unless the density has a maximum there.", "The values leave out spin–orbit coupling."], "structure": {"cell": {"a": 4.574, "c": 21.425}, "sites": [["Mg", "3a", 0, 0, 0], ["Mg", "6c", 0, 0, 0.1367], ["Rh", "6c", 0, 0, 0.264], ["Sn", "6c", 0, 0, 0.4005]], "relaxed_in": "r²SCAN", "starting_structure": "a calculated one from the Alexandria database"}, "values": {"mean_charges_e": {"Mg": 1.56, "Rh": -2.0, "Sn": -0.34}, "charges_of_unlike_sites_e": {"Mg1": 1.61, "Mg2": 1.54}, "mean_basin_volumes_Å3": {"Mg": 6.4, "Rh": 29.5, "Sn": 25.7}}, "ground_state": {"method": "r²SCAN", "program": "our DFT code", "energy_above_hull_meV_per_atom": 6, "magnetic_order": "none"}, "run_times": {"this_property": ["Our DFT code, r²SCAN single point with Bader charges (7 atoms, 864 k-points): 17 s on 4 vCPUs (AMD EPYC)."]}}